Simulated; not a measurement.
{"formula": "SrBiSb", "space_group": "P2_1/m", "property": "orbital make-up of the electronic states", "method": {"name": "r²SCAN+rVV10, with Löwdin's projections of the states", "program": "our DFT code", "known_error": "In our tests on 61 crystals, our DFT code and VASP agreed within 0.05 eV on a centre and 1 point on a share nine times in ten, but another choice of orbitals often changes a share by 10 to 60% of itself, and typically moves a centre by 0.1 eV, or by 0.3 for an early metal's d and 0.7 for a metal's p."}, "notes": ["Our DFT code projects the states on free atoms' orbitals, made orthogonal by Löwdin's method, and our own script averages over energy, so counts and shares are approximate.", "A shell's centre is the mean energy of the middle 80% of its filled states, over all its element's atoms, and its marks are the means around their 10% and 90% points. Its count includes its share of the bonds, so a formally empty shell has one too.", "Energies are from the Fermi level, and states are counted down to −17 eV. A shell may have gaps between its marks, so its centre is a mean and needn't be a level. Weight in a distant band can pull a mark far out, and the centre too.", "Densities of states are of both spins, and are converged to about 5%, except beside narrow peaks and in dips. Those at the Fermi level are averaged over about 0.1 eV, so beside a steep edge they take in its tail.", "The rest of the states lies in shells that aren't named, such as most elements' outer s, or in no orbital, as between the atoms. Most metals' empty p shells aren't projected on, so their neighbours' counts and shares take in part of that weight.", "The empty d shell of Sr is projected on for the shares, and not for the counts.", "The d shell of Sr is wide enough to take in part of the neighbours' states, so its weight at the Fermi level can be too high.", "These states are calculated without spin–orbit coupling, which would split Bi 6p and Sb 5p."], "values": {"filled_shells": {"Bi 6s": {"electrons_per_atom": 1.9, "centre_eV": -10.88, "lower_mark_eV": -12.4, "upper_mark_eV": -7.5}, "Bi 6p": {"electrons_per_atom": 3.6, "centre_eV": -2.42, "lower_mark_eV": -5.5, "upper_mark_eV": -0.9}, "Sb 5s": {"electrons_per_atom": 1.8, "centre_eV": -9.55, "lower_mark_eV": -11.3, "upper_mark_eV": -5.7}, "Sb 5p": {"electrons_per_atom": 3.9, "centre_eV": -2.9, "lower_mark_eV": -5.3, "upper_mark_eV": -1.1}}, "states_at_the_fermi_level_per_eV_per_atom": 0.16, "mean_states_per_eV_per_atom_in_ranges_from_the_fermi_level": {"−1.5 to 0 eV": 0.4, "−0.3 to 0 eV": 0.14, "0 to 0.3 eV": 0.26, "0 to 1.5 eV": 0.52}, "shares_at_the_fermi_level_percent": {"Bi 6p": 39, "Sb 5p": 35, "Sr 4d": 14, "Bi 6s": 5, "Sb 5s": 2, "the rest": 5}, "states_at_the_fermi_level_per_eV_per_atom_of_its_element": {"Sr 4d": 0.07, "Bi 6s": 0.025, "Bi 6p": 0.19, "Sb 5s": 0.009, "Sb 5p": 0.17}}, "structure": {"cell": {"a": 4.909, "b": 4.427, "c": 9.272, "beta": 103.52}, "sites": [["Sr", "2e", 0.0926, 0.25, 0.203], ["Bi", "2e", 0.7063, 0.25, 0.4801], ["Sb", "2e", 0.4479, 0.25, 0.8895]], "relaxed_in": "r²SCAN+rVV10", "starting_structure": "a calculated one, made by putting other elements into a structure from the Materials Project or the Crystallography Open Database and relaxing it with the learned potential PET-OMat"}, "ground_state": {"method": "r²SCAN+rVV10", "program": "our DFT code", "energy_above_hull_meV_per_atom": 4, "magnetic_order": "none"}, "notes_on_the_results": {"notes": ["Within 1.5 eV of the Fermi level the density of states, per eV and atom and averaged over about 0.1 eV, is highest (0.77) at the lower end of that range. Within 1.5 eV of the Fermi level it is lowest (0.12) at −0.10 eV."]}, "run_times": {"this_property": ["Our DFT code, r²SCAN+rVV10 single point with density of states, 2 runs (6 atoms, 256 k-points, 1,680-point k-mesh for the density of states): 42 to 61 s each on 16 vCPUs (Intel Xeon).", "Of these, the runs added for the analysis of the shells (methods run: r²SCAN+rVV10) used 11 vCPU-minutes.", "Of these, the runs added for the analysis of the Fermi level (methods run: r²SCAN+rVV10) used 16 vCPU-minutes.", "A calculation may also rest on runs that weren't added for it."]}}